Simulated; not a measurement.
{"formula": "YbAgO2", "space_group": "R-3m", "property": "phonon spectrum", "method": {"name": "harmonic phonons by finite displacements in r²SCAN", "program": "The DFT code for the forces and phonopy 4.13 for the interpolation, with our own scripts for the force constants and sums", "known_error": "In our tests of r²SCAN on magnetic insulators, mostly with a U, the highest optical frequency at Γ, without any longitudinal shift, was typically 1% from the measured one and at worst 35% (17 crystals), and the entropy, which lacks the spins' part, up to 22% too low (4)."}, "notes": ["The force constants are from frozen waves at 4 distinct wavevectors, on a superlattice that is at least 6 Å across.", "The LO–TO splitting is from Born charges and ε∞ found by perturbation theory with PBEsol+U, on the crystal as relaxed in PBEsol+U, with a U of 5.4 eV on Yb, so the longitudinal modes and the highest frequency are less sure than the rest.", "The optical frequencies at Γ are without the shift of the longitudinal modes.", "On a superlattice under 10 Å across the displacements may be off by 5% or more, since it has few of the long waves on which they rest.", "The sums over the modes are given whether or not the crystal survives to each temperature, and leave out anharmonicity, thermal expansion and the spins' part.", "An instability between the calculated wavevectors could be missed, as could a weak one to a uniform strain.", "The Debye temperature is that of a Debye spectrum with the same mean frequency, and can lie far from the usual one, which rests on the sound waves.", "The dispersion's lines are in the reciprocal axes of the conventional cell, and run from Γ up to the wave that doubles the primitive cell. A point with * is interpolated, which is least sure for the lowest branches, and can make a real mode imaginary. At ζ = 0 the longitudinal modes have their shift for that direction. On a superlattice under 10 Å across, a low mode with * can be off by half or more, as one was in our test of HfVGe.", "Wavevectors q are in the reciprocal axes of the conventional cell.", "The values leave out spin–orbit coupling.", "The remaining notes are on the crystal's structure and ground state.", "r²SCAN binds trivalent Yb too weakly, by about 0.6 eV for each Yb atom beyond its usual error, and divalent YbCl₂ by 0.4, in our tests against measurement. It also puts Yb's filled 4f levels too high, which narrows the gap of a compound of divalent Yb or closes it.", "Beside the open 4f shell of trivalent Ce, Eu or Yb, the gap in r²SCAN usually opens at the 4f levels, and was 4 to 8 times too narrow in our tests on five oxides.", "With spin–orbit coupling a gap in r²SCAN is usually too narrow, so it needn't be nearer the real one than the gap without.", "r²SCAN can choose the wrong magnetic order, or give one to a crystal that really has none."], "caution": "The crystal's structure or ground state is in some doubt; see the notes after the results.", "structure": {"cell": {"a": 3.435, "c": 18.54}, "sites": [["Ag", "3a", 0, 0, 0], ["Yb", "3b", 0, 0, 0.5], ["O", "6c", 0, 0, 0.1111]], "relaxed_in": "r²SCAN", "starting_structure": "a calculated one from the Materials Project"}, "values": {"has_imaginary_modes": false, "highest_frequency_cm-1": 644, "optical_frequencies_at_gamma_cm-1": [77, 77, 198, 319, 319, 371, 371, 516, 606], "highest_longitudinal_frequency_at_gamma_cm-1": 618, "frequencies_at_zone_boundary_cm-1": {"q = (0, 0, 3/2)": [21, 21, 64, 64, 126, 167, 302, 302, 385, 385, 573, 644], "q = (0, 1/2, 1)": [35, 59, 75, 113, 140, 216, 352, 362, 368, 448, 532, 550], "q = (1/2, 0, 1/2)": [49, 60, 80, 110, 150, 207, 348, 352, 369, 466, 515, 560]}, "dispersion_cm-1": {"(ζ, 0, 0)": {"ζ = 0": [0, 0, 0, 77, 77, 198, 319, 371, 371, 447, 516, 606], "ζ = 3/8*": [48, 59, 66, 109, 157, 195, 348, 361, 364, 462, 532, 549], "ζ = 3/4*": [55, 61, 89, 92, 142, 175, 334, 358, 368, 427, 526, 596], "ζ = 9/8*": [48, 57, 72, 82, 100, 180, 310, 361, 380, 381, 551, 624], "ζ = 3/2": [35, 59, 75, 113, 140, 216, 352, 362, 368, 448, 532, 550]}, "(ζ, ζ, 0)": {"ζ = 0": [0, 0, 0, 77, 77, 198, 319, 371, 371, 447, 516, 606], "ζ = 1/6*": [49, 55, 60, 111, 162, 171, 342, 351, 384, 455, 531, 558], "ζ = 1/4*": [52, 53, 70, 133, 163, 188, 351, 359, 390, 448, 528, 541], "ζ = 1/3*": [46, 54, 74, 134, 176, 186, 351, 380, 387, 438, 514, 548], "ζ = 1/2": [35, 59, 75, 113, 140, 216, 352, 362, 368, 448, 532, 550]}, "(0, 0, ζ)": {"ζ = 0": [0, 0, 0, 77, 77, 209, 319, 319, 371, 371, 606, 618], "ζ = 3/8*": [7, 7, 39, 75, 75, 205, 316, 316, 373, 373, 597, 626], "ζ = 3/4*": [14, 14, 71, 71, 76, 195, 310, 310, 379, 379, 585, 636], "ζ = 9/8*": [19, 19, 66, 66, 108, 179, 304, 304, 383, 383, 576, 642], "ζ = 3/2": [21, 21, 64, 64, 126, 167, 302, 302, 385, 385, 573, 644]}}, "density_of_states": {"bin_width_cm-1": 40, "percent_of_modes": [1, 22, 8, 9, 7, 2, 0, 1, 10, 15, 2, 6, 3, 9, 4, 1, 0]}, "mean_frequency_cm-1": 270, "mean_frequency_by_element_cm-1": {"Ag": 102, "Yb": 133, "O": 422}, "debye_temperature_of_the_mean_frequency_K": 518, "widest_gap_cm-1": 85, "branch_groups": [{"branches": 6, "range_cm-1": [0, 217], "kinetic_energy_percent": {"Ag": 48, "Yb": 48}}, {"branches": 4, "range_cm-1": [302, 466], "kinetic_energy_percent": {"O": 97}}, {"branches": 2, "range_cm-1": [512, 644], "kinetic_energy_percent": {"O": 95}}], "zero_point_energy_meV_per_atom": 50.2, "vibrational_free_energy_meV_per_atom": {"50 K": 49, "100 K": 45, "200 K": 29, "298 K": 4, "600 K": -112, "1000 K": -323}, "vibrational_entropy_J_per_K_mol_atoms": {"50 K": 4.5, "100 K": 10.7, "200 K": 20.7, "298 K": 28.4, "600 K": 44.2, "1000 K": 56.6}, "isochoric_heat_capacity_J_per_K_mol_atoms": {"50 K": 6.7, "100 K": 11.4, "200 K": 17.7, "298 K": 20.9, "600 K": 23.8, "1000 K": 24.5}, "isochoric_specific_heat_at_298_K_J_per_g_K": 0.267, "mean_on_site_force_constant_N_per_m": {"Ag": 129, "Yb": 233, "O": 179}, "rms_displacement_along_one_axis_at_298_K_Å": {"Ag": 0.132, "Yb": 0.074, "O": 0.081}, "rms_displacement_along_one_axis_at_0_K_Å": {"Ag": 0.048, "Yb": 0.031, "O": 0.054}, "rms_displacement_by_axis_at_298_K_Å": {"Ag": {"c": 0.072, "perpendicular to c": 0.153}, "Yb": {"c": 0.092, "perpendicular to c": 0.063}, "O": {"c": 0.077, "perpendicular to c": 0.082}}}, "ground_state": {"method": "r²SCAN", "program": "dft", "energy_above_hull_meV_per_atom": 0, "magnetic_order": "antiferromagnetic", "kind_of_order_is_decided_in_this_method": false}, "notes_on_the_results": {"notes": ["The zone's boundary is listed only where a wave doubles the cell. The softest mode there has 85% of its kinetic energy on Yb and 15% on O, and moves the atoms mostly perpendicular to c.", "The forces are those of its calculated antiferromagnetic order at 0 K.", "The remaining notes are on the crystal's structure and ground state.", "The magnetic order is undecided, since the lowest states are too close to rank with confidence.", "The gap depends on the order: in r²SCAN and on the same k-points, another state, with a net moment of 1.0 μB per formula unit, has a gap that is 0.16 eV narrower."]}, "run_times": {"this_property": ["r²SCAN single point, 18 runs (spin-polarised): from 2.1 min (8 atoms, 432 k-points) to 8.4 min (16 atoms, 216 k-points) on 16 vCPUs (AMD EPYC), summing to 80 min.", "r²SCAN single point (16 atoms, 216 k-points, spin-polarised): 8.4 min on 32 vCPUs (AMD EPYC).", "PBEsol+U single point, 5 runs (8 atoms, spin-polarised): from 4 s (49 k-points, light settings) to 28 s (361 k-points) on 4 vCPUs (AMD EPYC), summing to 72 s.", "PBEsol+U search for the lowest filling of the orbitals, 2 runs (8 atoms, 25 k-points, spin-polarised, light settings): 4 to 24 s each on 4 vCPUs (AMD EPYC).", "PBEsol+U relaxation (8 atoms, 100 k-points, spin-polarised, 6 steps): 58 s on 4 vCPUs (AMD EPYC).", "PBEsol+U single point with band energies, 2 runs (8 atoms, 361 k-points, spin-polarised): 33 s (bands at 30 k-points) and 48 s (bands at 61 k-points) on 4 vCPUs (AMD EPYC).", "PBEsol+U DFPT permittivity and Born charges with their ground state (8 atoms, 196 k-points, 448-point k-mesh for the field's response in a reduced basis, 2,160-point k-mesh for the sum of the electric susceptibility, spin-polarised): 5.3 min on 16 vCPUs (AMD EPYC).", "phonopy, phonon spectrum and thermal properties from given force constants (4 atoms): 3 s on 4 vCPUs (AMD EPYC).", "phonopy, phonon density of states from given force constants (4 atoms): 2 s on 4 vCPUs (AMD EPYC).", "phonopy, phonon dispersion from given force constants (4 atoms): 2 s on 4 vCPUs (AMD EPYC).", "Together these used 28 vCPU-hours."]}}